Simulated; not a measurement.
{"material": "amorphous Y₂O₃", "defect": "F in place of O", "method": "These results are calculated by density functional theory, in the hybrid HSE06 unless a key names another functional. The film is modelled by 6 periodic cells, with no surface, which were chosen from 12 for a low energy and a wide gap. First the learned potential PET-MAD-S 1.6 quenched them from the melt at about 600 K/ps, with springs to keep hot anions from pairing. r²SCAN then aged each by keeping whichever of over 100 local disturbances lowered it, and r²SCAN+rVV10 relaxed it to zero stress. Plain r²SCAN then relaxed its atoms once more. Each site is a random O atom of a cell. The film only relaxes about the defect, and isn't melted or annealed with it, so an impurity that was there during growth may be bonded otherwise. Our plane-wave PAW DFT code relaxed each charge at fixed volume and spin, first in r²SCAN (500 eV) from distorted starts and from the neighbouring charges' structures, and then in HSE06 (450 eV) from the best of those, at the k-point (¼, ¼, ¼), with Γ too for the band edges. Spin–orbit coupling and zero-point motion are left out. Charged cells have Kumagai and Oba's correction, and vertical levels that of Gake et al., both in our own code, with the film's dielectric constants from perturbation theory in r²SCAN, at Γ in one to three of its cells.", "known_error": "In our tests, mostly on vacancies, H and main-group guests in oxides and nitrides, a site's thermodynamic level in HSE06 moved by 0.05 eV in VASP at the same structures (root mean square), by 0.2 in a cell four times as large, and by 0.2 with 60% more starts, which moved a mean of six sites by 0.1. Most hardly moved, and a few by 1 eV or more. Those starts moved HSE06's vertical levels by 0.4 eV, and formation energies in both HSE06 and r²SCAN by 0.2, apart from two sites in Si₃N₄. Where we compared them, HSE06's gaps of such cells lay from about 1.5 eV under measured ones (SiO₂ and AlN) to about 1 over (Nb₂O₅), so whether a level near an edge is in a real film's gap isn't settled.", "check_against_measurements": "In HSE06, eleven vertical levels in amorphous oxides were 0.9 eV from measured absorption, photoemission and detrapping energies (root mean square), which misses our bar of 0.6, though an absorption also has the attraction that these leave out. The error in a change was 1.2 eV, against 2.1 for predicting none. HSE06's thermodynamic levels in two silicate glasses failed against redox potentials in melts: under 80% of pairs were in order, and changes were worse than predicting none. A melt compensates each charge and these cells don't, and the errors follow the defect's charge, by about 1 eV for each unit.", "definitions": "A level is the Fermi level at which two relaxed charges are equal in energy, whatever barrier lies between them. A vertical level keeps the atoms of its first charge, and has no attraction between electron and hole. Each method's edges are its own highest filled and lowest empty levels of the same cell with nothing added. They can be tail states, and they and the film's own traps can lie on the miscoordinated atoms that a fast quench leaves. U is the level at which a charge gains an electron less that at which it loses one. It is given only at sites where every carrier is on or beside the defect, so its mean needn't be the difference of the mean levels. A carrier counts as spread if under about half of it lies in a sphere of 15 atoms' volume. So small a cell can't hold a shallow, hydrogen-like state. A state with no unpaired electron is spin-restricted. Each method has its own state of each charge, which is the lowest that it found, except that one with a spread carrier has to be 0.7 eV lower to count, and one with a carrier trapped elsewhere 0.5 eV. Charges that weren't tried can be lower, as the film itself can trap further carriers. A bond is any contact within 0.45 Å of the covalent radii's sum that no third atom bridges at over 80°. Formation energies have the Fermi level at the method's own valence edge, and exchange atoms with F₂ molecules and O₂ molecules. They leave out what the glass itself gained, where undoing the defect shows a gain. An atom's spin or share is that in its Voronoi cell.", "charges_tried": ["+1", "0", "−1"], "site": "5 of 6", "place_angstrom": [1.16, 11.25, 11.47], "bonds_of_the_O_that_was_there_in_r2scan": "Y at 2.21, Y at 2.27, Y at 2.32, Y at 2.33 Å", "the_host_cells_atoms_by_number_of_bonds_in_r2scan": {"O": {"3": 5, "4": 52, "5": 5, "6": 1}, "Y": {"5": 7, "6": 26, "7": 9}}, "structure_before_relaxing_made_from_the_r2scan_host": {"lattice_angstrom": [[11.606, -0.071, -0.115], [-0.07, 11.748, 0.019], [-0.113, 0.019, 11.492]], "positions_angstrom": {"O1": [10.02, 11.46, 0.29], "O2": [5.83, 6.68, 4.53], "O3": [5.12, 6.99, 0.14], "O4": [5.86, 2.16, 5.34], "O5": [7.75, 8.79, 0.05], "O6": [5.95, 8.96, 6.65], "O7": [10.16, 11.5, 8.87], "O8": [7.33, 9.49, 8.81], "O9": [3.07, 3.75, 8.38], "O10": [5.1, 6.6, 9.06], "O11": [9.35, 2.87, 2.49], "O12": [8.07, 8.99, 4.51], "O13": [7.64, 5.45, 11.16], "O14": [9.3, 3.18, 8.11], "O15": [1.24, 4.76, 2.59], "O16": [7.51, 0.63, 9.1], "O17": [7.93, 6.79, 2.24], "O18": [6.03, 9.17, 2.44], "O19": [0.23, 3.73, 6.17], "O20": [3.71, 4.1, 11.32], "O21": [0.75, 6.33, 7.71], "O22": [4.55, 1.02, 8.85], "O23": [3.56, 6.6, 2.32], "O24": [1.36, 7.39, 4.32], "O25": [1.28, 2.33, 0.4], "O26": [5.48, 4.69, 6.63], "O27": [10.47, 6.17, 4.54], "O28": [8.05, 6.95, 6.63], "O29": [3.5, 7.1, 6.79], "O30": [1.9, 6.81, 10.3], "O31": [2.93, 2.12, 5.91], "O32": [4.46, 9.83, 8.83], "O33": [0.55, 2.98, 9.22], "O34": [1.55, 0.53, 8.9], "O35": [5.76, 4.65, 2.21], "O36": [11.71, 2.28, 3.41], "O37": [7.71, 11.38, 6.36], "O38": [3.32, 11.13, 2.91], "O39": [9.93, 2.49, 11.21], "O40": [8.01, 4.54, 4.17], "O41": [1.34, 8.44, 1.75], "O42": [7.36, 2.76, 0.34], "O43": [10.38, 8.77, 10.64], "O44": [3.64, 4.59, 4.29], "O45": [10.52, 8.72, 7.36], "O46": [6.99, 11.58, 0.38], "O47": [9.33, 1.84, 5.33], "O48": [1.23, 9.65, 5.9], "O49": [4.47, 11.13, 6.07], "O50": [4.02, 9.57, 11.51], "O51": [10.23, 5.37, 1.35], "O52": [5.89, 11.7, 3.49], "O53": [3.1, 2.28, 2.96], "O54": [11.45, 0.51, 6.31], "O55": [3.75, 8.88, 4.64], "O56": [10.14, 8.36, 1.98], "O57": [1.7, 9.36, 8.74], "O58": [6.21, 3.4, 9.33], "O59": [-1.37, 5.92, 9.82], "O60": [0.49, 11.15, 2.89], "O61": [3.98, 0.79, 0.1], "O62": [8.89, 11.62, 3.09], "Y63": [11.05, 4.48, 8.16], "Y64": [1.29, 2.04, 7.31], "Y65": [5.9, 6.76, 6.98], "Y66": [10.87, 0.44, 4.15], "Y67": [3.0, 7.7, 0.5], "Y68": [3.5, 4.34, 1.99], "Y69": [5.75, 9.66, 4.62], "Y70": [9.14, 1.1, 7.5], "Y71": [5.92, 11.11, 7.82], "Y72": [2.93, 10.94, 10.0], "Y73": [8.73, 1.19, 1.16], "Y74": [2.66, 2.59, 10.25], "Y75": [5.09, 10.95, 1.5], "Y76": [8.31, 9.07, 6.86], "Y77": [11.31, 3.44, 1.38], "Y78": [1.81, 3.44, 4.46], "Y79": [5.71, 8.55, 10.22], "Y80": [5.97, 1.46, 10.52], "Y81": [1.9, 9.57, 3.72], "Y82": [8.55, 10.51, 10.28], "Y83": [10.03, 3.69, 4.56], "Y84": [9.22, 7.06, 0.11], "Y85": [4.16, 0.9, 4.5], "Y86": [3.44, 6.72, 4.57], "Y87": [11.41, 0.99, 10.36], "Y88": [11.44, 9.84, 0.88], "Y89": [5.53, 5.09, 10.64], "Y90": [0.03, 6.72, 2.7], "Y91": [8.31, 6.74, 4.47], "Y92": [8.25, 9.46, 2.32], "Y93": [2.88, 5.96, 8.52], "Y94": [5.84, 4.29, 4.56], "Y95": [0.21, 10.6, 7.73], "Y96": [4.86, 2.85, 7.46], "Y97": [8.44, 3.7, 10.05], "Y98": [0.1, 7.53, 6.05], "Y99": [5.78, 7.0, 2.2], "Y100": [7.98, 4.49, 1.81], "Y101": [2.11, 0.73, 1.7], "Y102": [7.55, 0.89, 4.58], "Y103": [3.33, 9.3, 6.91], "Y104": [0.04, 7.68, 9.42], "F105": [1.16, 11.25, 11.47]}}, "gap_in_hse06_ev": 5.01, "gap_in_r2scan_ev": 3.98, "levels": [{"charges": "+1/0", "above_valence_edge_in_hse06_ev": 4.5, "below_conduction_edge_in_hse06_ev": 0.51, "above_valence_edge_in_r2scan_ev": 3.68, "notes_on_hse06": ["Here a carrier lies mainly on the film's atoms beyond the defect's first neighbours at charge 0, in a trap that the film has anyway or that the defect made."]}, {"charges": "0/−1", "above_valence_edge_in_hse06_ev": 4.67, "below_conduction_edge_in_hse06_ev": 0.34, "above_valence_edge_in_r2scan_ev": 3.84, "notes_on_hse06": ["Here a carrier lies mainly on the film's atoms beyond the defect's first neighbours at charge 0 and −1, in a trap that the film has anyway or that the defect made."]}], "states_in_hse06": [{"charge": "+1", "unpaired_electrons": 0, "lowest_of_the_charges_tried_at_fermi_levels": "below 4.50 eV", "formation_energy_in_hse06_ev": -4.09, "formation_energy_in_r2scan_ev": -3.26, "correction_included_in_hse06_ev": 0.09, "bonds_of_the_added_F": "Y at 2.30, Y at 2.43, Y at 2.48, Y at 2.56 Å", "unpaired_electrons_tried_in_either_method": [0], "starts": {"HSE06": 1, "r²SCAN": 8}, "largest_force_ev_per_angstrom": 0.01, "relaxed_positions_of_atoms_that_moved_over_0.15_angstrom": {"O36": [11.96, 2.03, 3.22], "Y72": [3.07, 10.99, 9.93], "Y101": [1.91, 0.86, 1.98]}}, {"charge": "0", "unpaired_electrons": 1, "carriers": "some trapped elsewhere in the film", "lowest_of_the_charges_tried_at_fermi_levels": "above 4.50 eV and below 4.67 eV", "formation_energy_in_hse06_ev": 0.42, "formation_energy_in_r2scan_ev": 0.42, "bonds_of_the_added_F": "Y at 2.31, Y at 2.43, Y at 2.50, Y at 2.56 Å", "atoms_with_most_spin": [{"atom": "Y98", "spin": 0.16, "from_the_added_atom_angstrom": 6.7, "bonds": "O at 2.15, O at 2.21, O at 2.25, O at 2.31, O at 2.39 Å"}, {"atom": "Y66", "spin": 0.15, "from_the_added_atom_angstrom": 4.9, "bonds": "O at 2.21, O at 2.24, O at 2.25, O at 2.29, O at 2.36 Å"}, {"atom": "Y76", "spin": 0.12, "from_the_added_atom_angstrom": 6.8, "bonds": "O at 2.13, O at 2.27, O at 2.38, O at 2.39, O at 2.41, O at 2.43 Å"}], "other_minima": [{"uncorrected_energy_over_this_in_hse06_ev": 0.09, "unpaired_electrons": 1}], "unpaired_electrons_tried_in_either_method": [1], "starts": {"HSE06": 3, "r²SCAN": 13}, "largest_force_ev_per_angstrom": 0.02, "relaxed_positions_of_atoms_that_moved_over_0.15_angstrom": {"O12": [7.9, 8.98, 4.41], "O22": [4.68, 0.96, 8.78], "O34": [1.62, 0.67, 9.07], "O36": [11.92, 2.02, 3.26], "O45": [10.58, 8.68, 7.55], "O57": [1.75, 9.51, 8.78], "Y72": [3.07, 10.99, 9.93], "Y101": [1.87, 0.86, 2.0]}}, {"charge": "−1", "unpaired_electrons": 2, "carriers": "some trapped elsewhere in the film", "lowest_of_the_charges_tried_at_fermi_levels": "above 4.67 eV", "formation_energy_in_hse06_ev": 5.09, "formation_energy_in_r2scan_ev": 4.26, "correction_included_in_hse06_ev": 0.14, "bonds_of_the_added_F": "Y at 2.31, Y at 2.44, Y at 2.54, Y at 2.55 Å", "atoms_with_most_spin": [{"atom": "Y102", "spin": 0.25, "from_the_added_atom_angstrom": 7.3, "bonds": "O at 2.14, O at 2.19, O at 2.25, O at 2.27, O at 2.30 Å"}, {"atom": "Y98", "spin": 0.18, "from_the_added_atom_angstrom": 6.7, "bonds": "O at 2.15, O at 2.22, O at 2.26, O at 2.32, O at 2.37 Å"}, {"atom": "Y66", "spin": 0.14, "from_the_added_atom_angstrom": 4.9, "bonds": "O at 2.21, O at 2.23, O at 2.26, O at 2.27, O at 2.33 Å"}, {"atom": "Y76", "spin": 0.12, "from_the_added_atom_angstrom": 6.8, "bonds": "O at 2.14, O at 2.26, O at 2.38, O at 2.40, O at 2.41, O at 2.42 Å"}], "other_minima": [{"uncorrected_energy_over_this_in_hse06_ev": 0.1, "unpaired_electrons": 0}], "unpaired_electrons_tried_in_either_method": [0, 2], "starts": {"HSE06": 2, "r²SCAN": 18}, "largest_force_ev_per_angstrom": 0.043, "relaxed_positions_of_atoms_that_moved_over_0.15_angstrom": {"O11": [9.58, 3.02, 2.44], "O12": [7.9, 8.98, 4.41], "O34": [1.61, 0.63, 9.07], "O36": [11.96, 1.96, 3.3], "O45": [10.58, 8.64, 7.59], "O51": [10.36, 5.48, 1.24], "O57": [1.81, 9.5, 8.77], "O59": [-1.44, 5.81, 9.73], "O60": [0.4, 11.03, 2.94], "O61": [4.08, 0.83, -0.03], "Y66": [10.82, 0.3, 4.25], "Y72": [3.1, 10.99, 9.93], "Y77": [11.34, 3.55, 1.26], "Y88": [11.33, 9.77, 0.98], "Y92": [8.14, 9.58, 2.3], "Y101": [1.84, 0.86, 2.03], "Y104": [-0.06, 7.56, 9.45]}}]}